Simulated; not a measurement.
{"formula": "C15H10BrHgI2N3O", "space_group": "P2_1/m", "property": "electric field gradients and quadrupole couplings", "method": {"name": "r²SCAN+rVV10", "program": "dft", "known_error": "These runs use's own PAW data, which differ from the ground state's."}, "notes": ["The gradients are for atoms at rest. Vzz is the tensor's principal value of largest size. A coupling is the size of eQVzz/h, for the isotope's tabulated quadrupole moment Q (Stone, IAEA, INDC(NDS)-0833, 2021). A site's number counts its element's sites in the structure's order.", "Spin–orbit coupling is left out, which can move the gradients at and beside Hg and I. In our tests it moved some heavy elements' by next to nothing, and Bi's in Bi₂Se₃ by over half.", "We haven't compared a gradient at Hg with measurement, so the known error doesn't cover it.", "Our tests had no ²H, and no ¹⁴N in a molecule. Where water or a CH₃, NH₃ or NH₄ group turns, a measured coupling is an average, and can be far smaller.", "The remaining notes are on the crystal's structure and ground state.", "In a crystal of molecules, the gap in r²SCAN+rVV10 was typically 35 to 45% narrower than by G₀W₀ in our tests."], "caution": "Some of these results are doubtful; see the notes after them.", "structure": {"cell": {"a": 10.084, "b": 6.479, "c": 13.03, "beta": 91.14}, "sites": [["Hg", "2e", 0.0016, 0.25, 0.1238], ["C", "2e", 0.0889, 0.25, 0.6792], ["C", "2e", 0.1371, 0.25, 0.5789], ["C", "2e", 0.1764, 0.25, 0.7613], ["C", "2e", 0.2715, 0.25, 0.5628], ["C", "2e", 0.3148, 0.25, 0.7476], ["C", "2e", 0.3649, 0.25, 0.6453], ["C", "2e", 0.408, 0.25, 0.8304], ["C", "2e", 0.5054, 0.25, 0.6311], ["C", "2e", 0.5419, 0.25, 0.8147], ["C", "2e", 0.555, 0.25, 0.2288], ["C", "2e", 0.5913, 0.25, 0.715], ["C", "2e", 0.6742, 0.25, 0.379], ["C", "2e", 0.6761, 0.25, 0.4944], ["C", "2e", 0.6724, 0.25, 0.1745], ["C", "2e", 0.792, 0.25, 0.3256], ["O", "2e", 0.7792, 0.25, 0.5451], ["N", "2e", 0.55, 0.25, 0.5308], ["N", "2e", 0.5559, 0.25, 0.3305], ["N", "2e", 0.7897, 0.25, 0.2231], ["H", "2e", -0.0173, 0.25, 0.6909], ["H", "2e", 0.0683, 0.25, 0.514], ["H", "2e", 0.1399, 0.25, 0.8388], ["H", "2e", 0.3036, 0.25, 0.4839], ["H", "2e", 0.4592, 0.25, 0.1895], ["H", "2e", 0.4815, 0.25, 0.4728], ["H", "2e", 0.6106, 0.25, 0.8796], ["H", "2e", 0.672, 0.25, 0.0912], ["H", "2e", 0.6971, 0.25, 0.7034], ["H", "2e", 0.8876, 0.25, 0.3651], ["I", "2e", 0.1783, 0.25, 0.2753], ["I", "2e", 0.8867, 0.25, 0.9382], ["Br", "2e", 0.3484, 0.25, 0.9685]], "relaxed_in": "r²SCAN+rVV10", "starting_structure": "a measured one from the Crystallography Open Database"}, "values": {"sites": {"Hg": {"Vzz_1e21_V_per_m2": -44.6, "asymmetry": 0.72, "Vzz_axis": "towards a neighbouring I", "isotope": "201Hg", "quadrupole_coupling_size_MHz": 418, "highest_NQR_line_MHz": 226}, "C1": {"Vzz_1e21_V_per_m2": 3.59, "asymmetry": 0.09}, "C2": {"Vzz_1e21_V_per_m2": 3.59, "asymmetry": 0.03}, "C3": {"Vzz_1e21_V_per_m2": 3.21, "asymmetry": 0.31}, "C4": {"Vzz_1e21_V_per_m2": 2.79, "asymmetry": 0.35}, "C5": {"Vzz_1e21_V_per_m2": 2.43, "asymmetry": 0.41}, "C6": {"Vzz_1e21_V_per_m2": 2.25, "asymmetry": 0.25}, "C7": {"Vzz_1e21_V_per_m2": -3.49, "asymmetry": 0.82}, "C8": {"Vzz_1e21_V_per_m2": -2.92, "asymmetry": 0.15}, "C9": {"Vzz_1e21_V_per_m2": 2.99, "asymmetry": 0.1}, "C10": {"Vzz_1e21_V_per_m2": 3.46, "asymmetry": 0.55}, "C11": {"Vzz_1e21_V_per_m2": 2.85, "asymmetry": 0.3}, "C12": {"Vzz_1e21_V_per_m2": 2.62, "asymmetry": 0.51}, "C13": {"Vzz_1e21_V_per_m2": 3.14, "asymmetry": 0.66}, "C14": {"Vzz_1e21_V_per_m2": 3.44, "asymmetry": 0.63}, "C15": {"Vzz_1e21_V_per_m2": 3.45, "asymmetry": 0.69}, "O": {"Vzz_1e21_V_per_m2": -15.5, "asymmetry": 0.04, "isotope": "17O", "quadrupole_coupling_size_MHz": 9.57, "highest_NQR_line_MHz": 2.87}, "N1": {"Vzz_1e21_V_per_m2": -6.03, "asymmetry": 0.49, "isotope": "14N", "quadrupole_coupling_size_MHz": 2.98, "highest_NQR_line_MHz": 2.6}, "N2": {"Vzz_1e21_V_per_m2": -9.99, "asymmetry": 0.47, "isotope": "14N", "quadrupole_coupling_size_MHz": 4.94, "highest_NQR_line_MHz": 4.28}, "N3": {"Vzz_1e21_V_per_m2": -7.96, "asymmetry": 0.46, "isotope": "14N", "quadrupole_coupling_size_MHz": 3.93, "highest_NQR_line_MHz": 3.4}, "H1": {"Vzz_1e21_V_per_m2": 2.73, "asymmetry": 0.05, "isotope": "2H", "quadrupole_coupling_size_MHz": 0.188, "highest_NQR_line_MHz": 0.144}, "H2": {"Vzz_1e21_V_per_m2": 2.76, "asymmetry": 0.05, "isotope": "2H", "quadrupole_coupling_size_MHz": 0.191, "highest_NQR_line_MHz": 0.145}, "H3": {"Vzz_1e21_V_per_m2": 2.72, "asymmetry": 0.07, "isotope": "2H", "quadrupole_coupling_size_MHz": 0.188, "highest_NQR_line_MHz": 0.144}, "H4": {"Vzz_1e21_V_per_m2": 2.77, "asymmetry": 0.11, "isotope": "2H", "quadrupole_coupling_size_MHz": 0.191, "highest_NQR_line_MHz": 0.149}, "H5": {"Vzz_1e21_V_per_m2": 2.66, "asymmetry": 0.07, "isotope": "2H", "quadrupole_coupling_size_MHz": 0.184, "highest_NQR_line_MHz": 0.141}, "H6": {"Vzz_1e21_V_per_m2": 3.2, "asymmetry": 0.2, "isotope": "2H", "quadrupole_coupling_size_MHz": 0.221, "highest_NQR_line_MHz": 0.177}, "H7": {"Vzz_1e21_V_per_m2": 2.74, "asymmetry": 0.08, "isotope": "2H", "quadrupole_coupling_size_MHz": 0.19, "highest_NQR_line_MHz": 0.146}, "H8": {"Vzz_1e21_V_per_m2": 2.63, "asymmetry": 0.08, "isotope": "2H", "quadrupole_coupling_size_MHz": 0.182, "highest_NQR_line_MHz": 0.14}, "H9": {"Vzz_1e21_V_per_m2": 2.73, "asymmetry": 0.07, "isotope": "2H", "quadrupole_coupling_size_MHz": 0.189, "highest_NQR_line_MHz": 0.145}, "H10": {"Vzz_1e21_V_per_m2": 2.65, "asymmetry": 0.06, "isotope": "2H", "quadrupole_coupling_size_MHz": 0.183, "highest_NQR_line_MHz": 0.14}, "I1": {"Vzz_1e21_V_per_m2": 75.2, "asymmetry": 0.07, "isotope": "127I", "quadrupole_coupling_size_MHz": 1250, "highest_NQR_line_MHz": 375}, "I2": {"Vzz_1e21_V_per_m2": 63.2, "asymmetry": 0.12, "isotope": "127I", "quadrupole_coupling_size_MHz": 1052, "highest_NQR_line_MHz": 315}, "Br": {"Vzz_1e21_V_per_m2": 73.1, "asymmetry": 0.09, "isotope": "79Br", "quadrupole_coupling_size_MHz": 546, "highest_NQR_line_MHz": 273}}}, "ground_state": {"method": "r²SCAN+rVV10", "program": "dft", "energy_above_hull_meV_per_atom": 261, "magnetic_order": "none"}, "notes_on_the_results": {"notes": ["Where the asymmetry is near 1, Vzz's sign and axis say little.", "The remaining notes are on the crystal's structure and ground state.", "Its volume ends 5% smaller than in the measured structure from which it began. The calculation leaves out thermal and zero-point expansion."]}, "run_times": {"this_property": ["r²SCAN+rVV10 single point with electric field gradients (66 atoms, 48 k-points): 2.3 min on 4 vCPUs (Intel Xeon)."]}}